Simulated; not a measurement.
{"formula": "Ca2ZrVO6", "space_group": "C2/m", "property": "band gap and magnetic moments under pressure", "method": {"name": "r²SCAN+U (U = 1 eV on V), from cells of slightly less and more volume with the shape and atoms relaxed, at 0 K", "program": "dft", "known_error": "In our tests of r²SCAN on nine mostly stiff crystals without moments, the gap's dE/d ln V was on average 1.0 eV from the measured one and its dE/dP 7 meV per GPa, though a soft crystal's error per GPa can be many times that, and those tests say nothing of a magnet's slopes."}, "notes": ["The remaining notes are on the crystal's structure and ground state.", "r²SCAN+U can choose the wrong magnetic order, or give one to a crystal that really has none.", "A U can give moments to a compound with one d electron that really has none, as it does the metal SrVO₃, and VO₂, whose ions really pair."], "values": {"gap_slope_with_pressure_meV_per_GPa": -7.4, "gap_slope_with_log_volume_eV": 1.3, "least_direct_gap_slope_with_log_volume_eV": 1.08, "log_moment_slope_with_log_volume": 0.44, "hydrostatic_bulk_modulus_GPa": 177}, "structure": {"cell": {"a": 9.452, "b": 5.589, "c": 5.56, "beta": 125.61}, "sites": [["Ca", "4i", 0.2485, 0, 0.7282], ["Zr", "2a", 0, 0, 0], ["V", "2d", 0, 0.5, 0.5], ["O", "4i", 0.2656, 0, 0.1681], ["O", "8j", 0.0545, 0.2556, 0.3117]], "relaxed_in": "r²SCAN+U (U = 1 eV on V)", "starting_structure": "a calculated one from the Alexandria database"}, "ground_state": {"method": "r²SCAN+U", "program": "dft", "energy_above_hull_meV_per_atom": 40, "band_gap_eV": 1.02, "magnetic_order": "antiferromagnetic"}, "notes_on_the_results": {"notes": ["With 2% less and more volume (steps of 0.02 in ln V), and the shape and atoms relaxed, in the same magnetic order, the pressure changes by +3.69 and −3.38 GPa, which is a bulk modulus of 177 GPa. Each 1% of volume changes a by 0.34%, b by 0.39% and c by 0.27%, and the angles too.", "The r²SCAN+U gap changes by −26 meV when squeezed and by +26 meV when stretched, so dE/d ln V is 1.30 eV and dE/dP is −7.4 meV per GPa.", "The least direct gap changes by −22 meV when squeezed and by +22 meV when stretched, so its dE/d ln V is 1.08 eV and its dE/dP is −6.1 meV per GPa.", "The integral of the spin density's size, which is 0.12 μB per atom, changes by −0.85% when squeezed and by +0.91% when stretched, so d ln m/d ln V is 0.44."]}, "run_times": {"this_property": ["r²SCAN+U relaxation in a fixed cell, 9 runs (20 atoms, 150 k-points, spin-polarised): from 49 s (3 steps) to 2.4 min (4 steps) on 16 vCPUs (AMD EPYC), summing to 13 min.", "r²SCAN+U single point with band energies, 3 runs (20 atoms, 150 k-points, spin-polarised): from 32 s (bands at 64 k-points) to 46 s (bands at 96 k-points) on 16 vCPUs (AMD EPYC), summing to 1.9 min.", "Together these used 4.0 vCPU-hours."]}}